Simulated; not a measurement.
{"material": "amorphous Nb₂O₅ on monolayer MoSe₂", "family": "amorphous insulators on monolayer channels", "design": {"channel": "MoSe2", "host": "Nb", "guest": null, "share": 0.2, "nitrogen": 0}, "what": "one periodic stack of amorphous Nb₂O₅ and monolayer MoSe₂, with two interfaces", "formula": "Mo12Nb34H8O89Se24", "method": "A stack is periodic, with one perfect trigonal prismatic sheet of 12 formula units between the two faces of a film of the insulator. The film was melted and quenched alone by the learned potential PET-MAD, with every mass set to 25 u, and four hydrogens on each face, which extra anions balance (two H₂O in an oxide). Restraints kept it within 21 Å, the anions apart, and each hydrogen on an anion near its face. That potential, with D3's dispersion, laid the sheet on the film and set the stack's height. Then r²SCAN+rVV10 relaxed its atoms for up to about eight steps at Γ, and r²SCAN at one other k-point lined up the sheet and the film's middle by the potentials at their atoms. The insulator's edges are medians over 6 cells of the glass alone, which PET-MAD quenched and r²SCAN relaxed. They are from PBE0 with 1/ε∞ of exact exchange, in one snapshot of PET-MAD's zero-point and 300 K vibrations. The sheet is cut from the 2H crystal, as r²SCAN+rVV10 relaxes that. Its edges are the free sheet's in HSE06, each moved as spin–orbit coupling moves r²SCAN's. The code is our DFT code, but for the crystal, the spin–orbit shifts and the glass's ε∞, which are VASP's.", "check_against_measurements": {"summary": "This method failed its check, against 20 barriers for holes by photoemission on MoS₂ and WS₂ of one or more layers. A change of insulator was 1.31 eV off (root mean square), where 0.5 was allowed and predicting no change gives 1.28. The values were 1.0 eV off, and the worst, one each of TiO₂ and ZnO, 2.5 eV. Three changes of channel on silica were 0.95 eV off, against 0.57. Six conduction edges by internal photoemission were from 0.4 eV too low to 1.4 eV too high. These figures are from before hydrogen was tethered to the anions in the melt. The channel's gap, which the barrier for electrons subtracts, is unchecked, as are the density, the permittivity and the bonds.", "properties": {}}, "caveats": ["The barriers rest on the dipoles of the film's faces, which the potential and the assumed amount of hydrogen set, and the standard errors leave that out. The potential feels no long-range field, and nothing keeps a film unpolarised. So a stack's barriers are for the film's middle, between faces whose own can differ by 2 eV. An insulator that is grown on a sheet may meet it quite differently, and its screening of the sheet's gap isn't included.", "A stack has a gap if r²SCAN gives it over 0.3 eV at its one k-point. The others are averaged in, and the mean is unsound if they are the majority.", "By our own rule, a cell is partly crystallised if its cations' strongest Bragg peak is over half a perfect crystal's. Glassy ones have 0.15 to 0.4 of it, and some lie between.", "The hybrid's gaps of these glasses can miss those of real films by about 2 eV either way. Silica's is 9.9 eV against a measured 8.9 (Afanas'ev and Stesmans, 2000).", "The quick quench leaves defects in some films, such as molecules of water, or silicon with under four anions."], "this_stack": {"electron_barrier_ev": 0.291, "hole_barrier_ev": 3.178, "r2scan_gap_at_one_k_point_ev": 1.325}, "mean_of_all_stacks": {"electron_barrier_ev": -0.175, "hole_barrier_ev": 3.644, "percent_with_a_gap": 100.0}, "partly_crystallised": false, "strongest_bragg_peak_of_the_cations": 0.242, "closest_pair_across_without_hydrogen": {"atoms": "Se–O", "angstrom": 3.02}, "hydrogens_on_no_anion": 0, "oxygens_with_two_or_more_hydrogens": 1, "quench_ps": 14.4, "structure_from_learned_potential": {"lattice_angstrom": [[11.46, 0.0, 0.0], [-5.73, 9.924, 0.0], [0.0, 0.0, 25.488]], "sites_fractional": [["Mo", 0.1657, 0.6578, 0.0598], ["Se", 0.8326, 0.3245, 0.9955], ["Se", 0.833, 0.3238, 0.1254], ["Mo", 0.3326, 0.9905, 0.0603], ["Se", 0.9985, 0.6568, 0.9951], ["Se", 0.0001, 0.6579, 0.1252], ["Mo", 0.1658, 0.1568, 0.0598], ["Se", 0.8313, 0.8217, 0.9954], ["Se", 0.8334, 0.8246, 0.1254], ["Mo", 0.3327, 0.4905, 0.0604], ["Se", 0.9989, 0.1573, 0.9947], ["Se", 0.9981, 0.1554, 0.1238], ["Mo", 0.4985, 0.8239, 0.0614], ["Se", 0.1666, 0.4908, 0.995], ["Se", 0.1658, 0.4917, 0.1244], ["Mo", 0.4993, 0.3239, 0.0606], ["Se", 0.1658, 0.9897, 0.9949], ["Se", 0.1657, 0.9906, 0.1249], ["Mo", 0.666, 0.6568, 0.0615], ["Se", 0.3334, 0.3245, 0.9954], ["Se", 0.3314, 0.3231, 0.1252], ["Mo", 0.8319, 0.9892, 0.0597], ["Se", 0.501, 0.6596, 0.9973], ["Se", 0.4976, 0.656, 0.1259], ["Mo", 0.6656, 0.1575, 0.0604], ["Se", 0.3334, 0.8244, 0.9951], ["Se", 0.3305, 0.8235, 0.1254], ["Mo", 0.8329, 0.491, 0.0607], ["Se", 0.4994, 0.1576, 0.9955], ["Se", 0.4988, 0.1571, 0.1253], ["Mo", 0.9991, 0.8233, 0.0602], ["Se", 0.6661, 0.4911, 0.9959], ["Se", 0.6657, 0.4897, 0.1261], ["Mo", 0.9993, 0.3242, 0.06], ["Se", 0.6644, 0.9894, 0.9959], ["Se", 0.6664, 0.9909, 0.1248], ["O", 0.3426, 0.1318, 0.7766], ["O", 0.9636, 0.1001, 0.4576], ["O", 0.0728, 0.3343, 0.7289], ["O", 0.3551, 0.8377, 0.6478], ["Nb", 0.4054, 0.9998, 0.7815], ["O", 0.3757, 0.9357, 0.844], ["O", 0.5046, 0.4665, 0.5745], ["O", 0.7345, 0.6053, 0.5247], ["Nb", 0.3632, 0.1036, 0.3887], ["Nb", 0.6403, 0.8991, 0.761], ["Nb", 0.1342, 0.2968, 0.5606], ["O", 0.9027, 0.9265, 0.3776], ["Nb", 0.4095, 0.5386, 0.8177], ["Nb", 0.0431, 0.1141, 0.389], ["O", 0.7749, 0.0874, 0.2459], ["O", 0.4316, 0.9351, 0.4846], ["O", 0.6307, 0.8011, 0.2394], ["O", 0.4178, 0.0884, 0.5738], ["O", 0.3377, 0.0961, 0.4607], ["O", 0.7714, 0.0437, 0.7078], ["O", 0.3739, 0.9593, 0.3634], ["O", 0.4916, 0.9121, 0.7419], ["O", 0.2959, 0.3011, 0.8595], ["O", 0.8319, 0.447, 0.4924], ["O", 0.7286, 0.4268, 0.3502], ["Nb", 0.5649, 0.4453, 0.3506], ["O", 0.2215, 0.8519, 0.7432], ["O", 0.896, 0.3611, 0.2983], ["O", 0.4403, 0.6452, 0.6568], ["O", 0.1349, 0.6362, 0.6376], ["O", 0.4635, 0.5398, 0.4732], ["Nb", 0.7497, 0.2124, 0.8284], ["O", 0.4307, 0.1808, 0.6679], ["O", 0.1208, 0.6491, 0.3098], ["O", 0.4076, 0.557, 0.8925], ["O", 0.0373, 0.5699, 0.7757], ["Nb", 0.1817, 0.8113, 0.6671], ["O", 0.6278, 0.428, 0.4346], ["Nb", 0.8302, 0.7517, 0.4009], ["O", 0.9197, 0.6951, 0.4491], ["Nb", 0.9295, 0.5577, 0.3203], ["Nb", 0.2929, 0.4573, 0.4302], ["O", 0.9179, 0.7034, 0.3446], ["O", 0.7887, 0.9892, 0.5418], ["Nb", 0.8992, 0.2178, 0.6915], ["Nb", 0.5804, 0.9274, 0.2678], ["Nb", 0.8651, 0.7852, 0.7066], ["O", 0.8614, 0.5531, 0.2515], ["Nb", 0.7836, 0.8219, 0.5366], ["O", 0.555, 0.4961, 0.2815], ["O", 0.2116, 0.4607, 0.5958], ["O", 0.9458, 0.3049, 0.8458], ["O", 0.4359, 0.7919, 0.4105], ["O", 0.7208, 0.6299, 0.6648], ["Nb", 0.0932, 0.0695, 0.6327], ["O", 0.9883, 0.8773, 0.7615], ["O", 0.7166, 0.7962, 0.7343], ["Nb", 0.6838, 0.4701, 0.7975], ["O", 0.1851, 0.0822, 0.3757], ["O", 0.9238, 0.9195, 0.6548], ["O", 0.5674, 0.1576, 0.4212], ["Nb", 0.0456, 0.4148, 0.788], ["O", 0.7289, 0.0201, 0.8128], ["O", 0.3712, 0.4081, 0.7613], ["O", 0.0146, 0.1925, 0.6434], ["O", 0.1961, 0.7477, 0.4146], ["O", 0.1975, 0.1643, 0.6951], ["O", 0.266, 0.5535, 0.3691], ["Nb", 0.8356, 0.1306, 0.4907], ["O", 0.7554, 0.7962, 0.4652], ["O", 0.8399, 0.2889, 0.6373], ["O", 0.9423, 0.81, 0.551], ["O", 0.4094, 0.4292, 0.384], ["O", 0.5865, 0.1454, 0.791], ["O", 0.9775, 0.1537, 0.3278], ["O", 0.5054, 0.9846, 0.2242], ["O", 0.4611, 0.2503, 0.3439], ["O", 0.169, 0.9467, 0.6313], ["O", 0.9154, 0.5365, 0.5792], ["O", 0.4177, 0.7849, 0.3011], ["Nb", 0.2798, 0.7145, 0.3528], ["O", 0.572, 0.5148, 0.8332], ["O", 0.6543, 0.3454, 0.5984], ["O", 0.2203, 0.3393, 0.4984], ["Nb", 0.7829, 0.3767, 0.4225], ["O", 0.6396, 0.0139, 0.3389], ["Nb", 0.306, 0.663, 0.616], ["O", 0.5075, 0.7151, 0.7955], ["Nb", 0.923, 0.2291, 0.275], ["O", 0.6829, 0.1842, 0.5248], ["O", 0.0604, 0.7708, 0.85], ["O", 0.6833, 0.9929, 0.4503], ["Nb", 0.2794, 0.7457, 0.4782], ["O", 0.1284, 0.7269, 0.5165], ["O", 0.846, 0.2843, 0.7555], ["O", 0.9453, 0.4931, 0.3921], ["Nb", 0.8027, 0.3487, 0.5734], ["O", 0.053, 0.0927, 0.5634], ["O", 0.46, 0.4056, 0.6648], ["Nb", 0.9386, 0.6541, 0.521], ["O", 0.1454, 0.3005, 0.4031], ["Nb", 0.3718, 0.2634, 0.7249], ["O", 0.8338, 0.2469, 0.4331], ["O", 0.6391, 0.732, 0.5815], ["O", 0.2242, 0.497, 0.8145], ["O", 0.2424, 0.5701, 0.469], ["O", 0.993, 0.7218, 0.6888], ["O", 0.0708, 0.3103, 0.2277], ["Nb", 0.4486, 0.2715, 0.6052], ["O", 0.6641, 0.6394, 0.372], ["Nb", 0.4857, 0.1126, 0.5085], ["O", 0.2711, 0.2416, 0.5961], ["O", 0.5806, 0.3639, 0.7458], ["O", 0.8312, 0.6291, 0.7711], ["O", 0.356, 0.7256, 0.5502], ["Nb", 0.5694, 0.4747, 0.4979], ["O", 0.7484, 0.3809, 0.8405], ["Nb", 0.5577, 0.5838, 0.6348], ["Nb", 0.556, 0.9795, 0.4038], ["O", 0.953, 0.2791, 0.5397], ["O", 0.4932, 0.2908, 0.5193], ["Nb", 0.0389, 0.743, 0.7839], ["O", 0.6668, 0.1329, 0.8936], ["H", 0.7023, 0.8258, 0.2144], ["H", 0.143, 0.4023, 0.2288], ["H", 0.8087, 0.4733, 0.231], ["H", 0.58, 0.5854, 0.2689], ["H", 0.281, 0.2259, 0.8376], ["H", 0.4525, 0.5168, 0.9105], ["H", 0.2105, 0.2769, 0.8754], ["H", 0.5786, 0.0528, 0.8935]]}, "structure_after_r2scan": {"lattice_angstrom": [[11.46, 0.0, 0.0], [-5.73, 9.924, 0.0], [0.0, 0.0, 25.488]], "sites_fractional": [["Mo", 0.198, 0.6279, 0.0589], ["Se", 0.864, 0.2935, 0.9944], ["Se", 0.8646, 0.2937, 0.1251], ["Mo", 0.3642, 0.9601, 0.0602], ["Se", 0.0308, 0.6273, 0.994], ["Se", 0.0325, 0.628, 0.1246], ["Mo", 0.1982, 0.127, 0.0593], ["Se", 0.8647, 0.7929, 0.9943], ["Se", 0.8665, 0.7956, 0.1253], ["Mo", 0.3652, 0.4602, 0.0598], ["Se", 0.031, 0.1268, 0.994], ["Se", 0.0307, 0.1255, 0.124], ["Mo", 0.5309, 0.7941, 0.06], ["Se", 0.1976, 0.4597, 0.9944], ["Se", 0.1983, 0.4616, 0.1238], ["Mo", 0.5312, 0.2946, 0.0601], ["Se", 0.1986, 0.9603, 0.9941], ["Se", 0.1981, 0.961, 0.125], ["Mo", 0.7005, 0.6276, 0.0608], ["Se", 0.3656, 0.2946, 0.9944], ["Se", 0.3638, 0.2932, 0.1251], ["Mo", 0.864, 0.9597, 0.0591], ["Se", 0.5355, 0.6283, 0.9964], ["Se", 0.5314, 0.6268, 0.1252], ["Mo", 0.6977, 0.1274, 0.0599], ["Se", 0.3653, 0.7948, 0.9942], ["Se", 0.3632, 0.7926, 0.1249], ["Mo", 0.8654, 0.4606, 0.0598], ["Se", 0.5301, 0.1275, 0.9956], ["Se", 0.5309, 0.1279, 0.1251], ["Mo", 0.0319, 0.7944, 0.0595], ["Se", 0.6987, 0.4609, 0.9949], ["Se", 0.6989, 0.4598, 0.1256], ["Mo", 0.0305, 0.293, 0.0595], ["Se", 0.6968, 0.9605, 0.9944], ["Se", 0.6981, 0.9605, 0.1246], ["O", 0.3347, 0.143, 0.7768], ["O", 0.9505, 0.1094, 0.4565], ["O", 0.0649, 0.3399, 0.7273], ["O", 0.3503, 0.8521, 0.6463], ["Nb", 0.3993, 0.0122, 0.7806], ["O", 0.3719, 0.9479, 0.8428], ["O", 0.499, 0.4789, 0.5755], ["O", 0.7289, 0.6161, 0.5266], ["Nb", 0.3532, 0.1129, 0.3876], ["Nb", 0.6273, 0.9027, 0.7587], ["Nb", 0.1237, 0.3085, 0.5635], ["O", 0.8979, 0.9345, 0.3787], ["Nb", 0.4004, 0.5474, 0.8183], ["Nb", 0.0342, 0.1228, 0.3886], ["O", 0.7604, 0.0818, 0.2513], ["O", 0.4166, 0.9478, 0.4857], ["O", 0.6235, 0.7829, 0.2483], ["O", 0.4089, 0.1016, 0.5735], ["O", 0.3297, 0.1125, 0.4593], ["O", 0.7649, 0.0501, 0.7053], ["O", 0.3616, 0.9636, 0.3655], ["O", 0.4833, 0.9224, 0.7396], ["O", 0.2935, 0.3224, 0.8603], ["O", 0.8254, 0.457, 0.4935], ["O", 0.7189, 0.437, 0.3505], ["Nb", 0.5561, 0.4584, 0.3515], ["O", 0.2143, 0.8617, 0.7427], ["O", 0.8848, 0.371, 0.2948], ["O", 0.4367, 0.6589, 0.6583], ["O", 0.1325, 0.6457, 0.64], ["O", 0.4575, 0.5562, 0.4756], ["Nb", 0.7413, 0.2182, 0.8279], ["O", 0.423, 0.192, 0.6678], ["O", 0.1092, 0.6574, 0.3111], ["O", 0.3972, 0.5775, 0.891], ["O", 0.0279, 0.5767, 0.773], ["Nb", 0.1759, 0.8219, 0.6669], ["O", 0.6234, 0.444, 0.4356], ["Nb", 0.8234, 0.7597, 0.4022], ["O", 0.9119, 0.7003, 0.4499], ["Nb", 0.9174, 0.5643, 0.3186], ["Nb", 0.2837, 0.467, 0.4335], ["O", 0.9067, 0.7089, 0.3458], ["O", 0.7825, 0.0013, 0.5435], ["Nb", 0.8898, 0.2241, 0.6904], ["Nb", 0.5749, 0.9148, 0.2706], ["Nb", 0.856, 0.7917, 0.7063], ["O", 0.8537, 0.5681, 0.2507], ["Nb", 0.78, 0.8352, 0.5386], ["O", 0.5495, 0.5206, 0.2845], ["O", 0.2043, 0.4722, 0.5978], ["O", 0.9367, 0.3104, 0.8437], ["O", 0.4192, 0.7955, 0.4159], ["O", 0.7159, 0.6312, 0.6644], ["Nb", 0.0836, 0.0754, 0.6312], ["O", 0.9787, 0.8848, 0.7606], ["O", 0.7019, 0.7996, 0.7289], ["Nb", 0.6757, 0.4788, 0.7973], ["O", 0.1764, 0.0894, 0.3734], ["O", 0.9142, 0.9256, 0.6535], ["O", 0.5577, 0.165, 0.421], ["Nb", 0.0365, 0.4209, 0.7859], ["O", 0.7189, 0.0253, 0.8093], ["O", 0.3625, 0.4163, 0.7616], ["O", 0.0089, 0.2049, 0.6402], ["O", 0.18, 0.7513, 0.4169], ["O", 0.1875, 0.1718, 0.6941], ["O", 0.2503, 0.5577, 0.3729], ["Nb", 0.8236, 0.1388, 0.4913], ["O", 0.7525, 0.8083, 0.4674], ["O", 0.8292, 0.2954, 0.6364], ["O", 0.9377, 0.8208, 0.5516], ["O", 0.4042, 0.4402, 0.3878], ["O", 0.5809, 0.1554, 0.7881], ["O", 0.9677, 0.1709, 0.331], ["O", 0.4979, 0.9627, 0.2248], ["O", 0.4554, 0.2617, 0.3445], ["O", 0.1613, 0.9554, 0.6298], ["O", 0.9094, 0.5461, 0.5806], ["O", 0.4069, 0.7853, 0.3068], ["Nb", 0.2653, 0.7194, 0.3551], ["O", 0.5649, 0.5257, 0.8319], ["O", 0.645, 0.355, 0.5974], ["O", 0.2117, 0.3513, 0.501], ["Nb", 0.7752, 0.3879, 0.4227], ["O", 0.6275, 0.006, 0.3427], ["Nb", 0.3047, 0.6773, 0.6168], ["O", 0.4987, 0.723, 0.7938], ["Nb", 0.9089, 0.234, 0.2744], ["O", 0.6739, 0.1956, 0.5245], ["O", 0.0539, 0.7762, 0.8486], ["O", 0.6677, 0.0009, 0.4541], ["Nb", 0.271, 0.7547, 0.4792], ["O", 0.1214, 0.7392, 0.5189], ["O", 0.8377, 0.2908, 0.7535], ["O", 0.9358, 0.4981, 0.3906], ["Nb", 0.7949, 0.3586, 0.5732], ["O", 0.0467, 0.0998, 0.5624], ["O", 0.4507, 0.416, 0.665], ["Nb", 0.9318, 0.6634, 0.5221], ["O", 0.1445, 0.3055, 0.4063], ["Nb", 0.3605, 0.2724, 0.7248], ["O", 0.8228, 0.2563, 0.4338], ["O", 0.6354, 0.7424, 0.5832], ["O", 0.2149, 0.5056, 0.8113], ["O", 0.2273, 0.576, 0.4716], ["O", 0.9872, 0.7332, 0.6862], ["O", 0.0511, 0.2943, 0.2269], ["Nb", 0.4399, 0.2831, 0.605], ["O", 0.6557, 0.6521, 0.3745], ["Nb", 0.4768, 0.1266, 0.508], ["O", 0.2626, 0.2521, 0.596], ["O", 0.5706, 0.3729, 0.7462], ["O", 0.8236, 0.6371, 0.7694], ["O", 0.352, 0.7354, 0.5501], ["Nb", 0.5631, 0.4897, 0.4992], ["O", 0.7391, 0.3858, 0.8391], ["Nb", 0.5541, 0.5951, 0.6365], ["Nb", 0.5416, 0.9845, 0.4055], ["O", 0.9424, 0.2878, 0.5402], ["O", 0.4832, 0.3035, 0.5185], ["Nb", 0.0307, 0.7491, 0.7828], ["O", 0.6552, 0.1319, 0.8909], ["H", 0.6738, 0.8006, 0.2161], ["H", 0.1158, 0.3762, 0.2087], ["H", 0.8027, 0.5037, 0.2237], ["H", 0.5737, 0.609, 0.2696], ["H", 0.2816, 0.2443, 0.8409], ["H", 0.4254, 0.5382, 0.9181], ["H", 0.2106, 0.2959, 0.879], ["H", 0.565, 0.054, 0.8919]]}, "definitions": "The barrier for holes is the channel's valence edge less the insulator's, and that for electrons is the insulator's conduction edge less the channel's. By our own rule, the glass's valence edge passes over one filled level for every 20 anions, which in oxides usually puts it 0.2 to 0.7 eV under the highest, and with nitrogen can put it further. Its conduction edge passes over up to as many empty levels that are spread over fewer than ten atoms.", "run_times": ["r²SCAN and HSE06 on the channel in our DFT code, 2 runs (3 to 12 atoms): 10 to 58 s each on 16 vCPUs (AMD EPYC).", "melt, quench and vibrations of the glass with PET-MAD, 6 runs (98 atoms): 1,696 to 1,790 s each on 4 vCPUs (Intel Xeon).", "r²SCAN relaxation of the glass in our DFT code, 6 runs (98 atoms): 217 to 749 s each on 16 vCPUs (AMD EPYC, Intel Xeon).", "levels of the glass in our DFT code, once with HSE06 and twice with dielectric-dependent PBE0, 6 runs (98 atoms): 242 to 459 s each on 16 vCPUs (AMD EPYC).", "melt and quench of the film with PET-MAD, 16 runs (131 atoms): 1,383 to 2,954 s each on 4 vCPUs (AMD EPYC, Intel Xeon).", "relaxation of the sheet on the film with PET-MAD and D3, 16 runs (167 atoms): 237 to 698 s each on 4 vCPUs (AMD EPYC, Intel Xeon).", "r²SCAN+rVV10 relaxation of the stack in our DFT code, 16 runs (167 atoms): 83 to 204 s each on 16 vCPUs (AMD EPYC, Intel Xeon)."]}